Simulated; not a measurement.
{"material": "amorphous HfSiO₄ on monolayer WSe₂", "family": "amorphous insulators on monolayer channels", "design": {"channel": "WSe2", "host": "Hf", "guest": "Si", "share": 0.5, "nitrogen": 0}, "what": "one periodic stack of amorphous HfSiO₄ and monolayer WSe₂, with two interfaces", "formula": "Hf21W12H8O88Se24Si21", "method": "A stack is periodic, with one perfect trigonal prismatic sheet of 12 formula units between the two faces of a film of the insulator. The film was melted and quenched alone by the learned potential PET-MAD, with every mass set to 25 u, and four hydrogens on each face, which extra anions balance (two H₂O in an oxide). Restraints kept it within 21 Å, the anions apart, and each hydrogen on an anion near its face. That potential, with D3's dispersion, laid the sheet on the film and set the stack's height. Then r²SCAN+rVV10 relaxed its atoms for up to about eight steps at Γ, and r²SCAN at one other k-point lined up the sheet and the film's middle by the potentials at their atoms. The insulator's edges are medians over 6 cells of the glass alone, which PET-MAD quenched and r²SCAN relaxed. They are from PBE0 with 1/ε∞ of exact exchange, in one snapshot of PET-MAD's zero-point and 300 K vibrations. The sheet is cut from the 2H crystal, as r²SCAN+rVV10 relaxes that. Its edges are the free sheet's in HSE06, each moved as spin–orbit coupling moves r²SCAN's. The code is our DFT code, but for the crystal, the spin–orbit shifts and the glass's ε∞, which are VASP's.", "check_against_measurements": {"summary": "This method failed its check, against 20 barriers for holes by photoemission on MoS₂ and WS₂ of one or more layers. A change of insulator was 1.31 eV off (root mean square), where 0.5 was allowed and predicting no change gives 1.28. The values were 1.0 eV off, and the worst, one each of TiO₂ and ZnO, 2.5 eV. Three changes of channel on silica were 0.95 eV off, against 0.57. Six conduction edges by internal photoemission were from 0.4 eV too low to 1.4 eV too high. These figures are from before hydrogen was tethered to the anions in the melt. The channel's gap, which the barrier for electrons subtracts, is unchecked, as are the density, the permittivity and the bonds.", "properties": {}}, "caveats": ["The barriers rest on the dipoles of the film's faces, which the potential and the assumed amount of hydrogen set, and the standard errors leave that out. The potential feels no long-range field, and nothing keeps a film unpolarised. So a stack's barriers are for the film's middle, between faces whose own can differ by 2 eV. An insulator that is grown on a sheet may meet it quite differently, and its screening of the sheet's gap isn't included.", "A stack has a gap if r²SCAN gives it over 0.3 eV at its one k-point. The others are averaged in, and the mean is unsound if they are the majority.", "By our own rule, a cell is partly crystallised if its cations' strongest Bragg peak is over half a perfect crystal's. Glassy ones have 0.15 to 0.4 of it, and some lie between.", "The hybrid's gaps of these glasses can miss those of real films by about 2 eV either way. Silica's is 9.9 eV against a measured 8.9 (Afanas'ev and Stesmans, 2000).", "The quick quench leaves defects in some films, such as molecules of water, or silicon with under four anions."], "against_photoemission": "This very pair wasn't compared. In the check's SiO₂ on multilayer WSe₂, the insulator's conduction edge over the channel's valence edge is 0.41 eV below one group's measured value. This design may miss by another amount.", "this_stack": {"electron_barrier_ev": 1.524, "hole_barrier_ev": 4.274, "r2scan_gap_at_one_k_point_ev": 2.318}, "mean_of_all_stacks": {"electron_barrier_ev": 1.395, "hole_barrier_ev": 4.403, "percent_with_a_gap": 100.0}, "partly_crystallised": false, "strongest_bragg_peak_of_the_cations": 0.185, "closest_pair_across_without_hydrogen": {"atoms": "Se–O", "angstrom": 3.03}, "hydrogens_on_no_anion": 0, "oxygens_with_two_or_more_hydrogens": 0, "silicons_with_under_four_anions": 0, "quench_ps": 14.1, "structure_from_learned_potential": {"lattice_angstrom": [[11.424, 0.0, 0.0], [-5.712, 9.894, 0.0], [0.0, 0.0, 26.638]], "sites_fractional": [["W", 0.1908, 0.6893, 0.0554], ["Se", 0.8569, 0.3558, 0.9932], ["Se", 0.8573, 0.3571, 0.1185], ["W", 0.3585, 0.0247, 0.0553], ["Se", 0.024, 0.6894, 0.9928], ["Se", 0.0233, 0.689, 0.1167], ["W", 0.1917, 0.1916, 0.0551], ["Se", 0.8568, 0.8566, 0.9929], ["Se", 0.8579, 0.857, 0.1177], ["W", 0.3574, 0.5238, 0.0559], ["Se", 0.0232, 0.1903, 0.9933], ["Se", 0.0243, 0.19, 0.1177], ["W", 0.5242, 0.8571, 0.0559], ["Se", 0.1909, 0.5229, 0.9932], ["Se", 0.1906, 0.5237, 0.1183], ["W", 0.5247, 0.357, 0.0559], ["Se", 0.1911, 0.0235, 0.9929], ["Se", 0.1915, 0.0252, 0.1165], ["W", 0.6904, 0.6901, 0.0556], ["Se", 0.3594, 0.3588, 0.9933], ["Se", 0.3573, 0.3569, 0.1181], ["W", 0.8565, 0.023, 0.0556], ["Se", 0.5237, 0.6904, 0.9933], ["Se", 0.524, 0.6903, 0.1183], ["W", 0.6904, 0.19, 0.056], ["Se", 0.3579, 0.8571, 0.9934], ["Se", 0.3564, 0.857, 0.1179], ["W", 0.8562, 0.5221, 0.0552], ["Se", 0.525, 0.191, 0.9931], ["Se", 0.5237, 0.1901, 0.1185], ["W", 0.0236, 0.8567, 0.0551], ["Se", 0.6903, 0.5234, 0.9929], ["Se", 0.691, 0.5238, 0.1182], ["W", 0.0239, 0.3571, 0.0558], ["Se", 0.6902, 0.0235, 0.9933], ["Se", 0.6907, 0.0234, 0.1185], ["O", 0.6612, 0.1947, 0.4433], ["Hf", 0.5563, 0.0003, 0.5928], ["Si", 0.5101, 0.4725, 0.4369], ["O", 0.3806, 0.8713, 0.62], ["O", 0.9861, 0.0353, 0.2375], ["Hf", 0.9251, 0.9389, 0.7709], ["Si", 0.3315, 0.1767, 0.2881], ["O", 0.9162, 0.7025, 0.5703], ["O", 0.5525, 0.059, 0.5232], ["Hf", 0.8034, 0.0195, 0.3618], ["Si", 0.1869, 0.0225, 0.547], ["Si", 0.7178, 0.2853, 0.6553], ["O", 0.399, 0.0855, 0.4207], ["O", 0.1719, 0.1212, 0.5839], ["Si", 0.7839, 0.6992, 0.5964], ["O", 0.61, 0.0402, 0.2471], ["O", 0.2471, 0.5226, 0.7888], ["Hf", 0.2006, 0.9866, 0.4392], ["Si", 0.128, 0.1978, 0.8392], ["Hf", 0.2182, 0.3121, 0.5895], ["Hf", 0.0265, 0.2427, 0.6789], ["O", 0.4257, 0.3607, 0.7298], ["O", 0.0192, 0.3371, 0.7449], ["O", 0.5133, 0.9581, 0.7269], ["O", 0.8753, 0.5041, 0.4759], ["O", 0.1248, 0.736, 0.6528], ["Si", 0.7397, 0.7748, 0.4274], ["O", 0.7887, 0.6211, 0.6471], ["O", 0.2364, 0.2467, 0.7922], ["O", 0.7106, 0.9785, 0.5561], ["O", 0.2007, 0.9105, 0.5798], ["O", 0.4574, 0.1646, 0.3077], ["O", 0.707, 0.8819, 0.7625], ["O", 0.0155, 0.4919, 0.3751], ["O", 0.6837, 0.1621, 0.7741], ["Hf", 0.7495, 0.0925, 0.4868], ["O", 0.3176, 0.0973, 0.5093], ["O", 0.8823, 0.1839, 0.3002], ["O", 0.9816, 0.4628, 0.8109], ["O", 0.1391, 0.7931, 0.4575], ["O", 0.1305, 0.3289, 0.3787], ["O", 0.2123, 0.2042, 0.8891], ["O", 0.4708, 0.449, 0.847], ["Hf", 0.7098, 0.0339, 0.7186], ["Si", 0.0867, 0.4126, 0.7982], ["O", 0.6096, 0.6277, 0.4183], ["O", 0.3731, 0.284, 0.2422], ["Si", 0.2473, 0.2867, 0.3835], ["O", 0.8228, 0.8253, 0.3735], ["O", 0.5899, 0.1581, 0.6308], ["O", 0.7186, 0.9083, 0.434], ["Si", 0.9518, 0.8137, 0.3508], ["O", 0.2511, 0.5676, 0.2997], ["Hf", 0.5572, 0.1825, 0.3699], ["Si", 0.2662, 0.7142, 0.2887], ["O", 0.9187, 0.6567, 0.3583], ["O", 0.1847, 0.1749, 0.4296], ["Hf", 0.0707, 0.2577, 0.4625], ["Si", 0.9925, 0.1382, 0.2821], ["O", 0.4159, 0.4177, 0.5915], ["Si", 0.2494, 0.883, 0.6326], ["O", 0.4254, 0.124, 0.7627], ["O", 0.0601, 0.8586, 0.203], ["O", 0.2813, 0.2278, 0.3358], ["Hf", 0.5155, 0.2029, 0.4878], ["O", 0.6796, 0.962, 0.6463], ["Hf", 0.0905, 0.7947, 0.7249], ["O", 0.2156, 0.719, 0.2308], ["O", 0.1794, 0.2102, 0.6813], ["O", 0.0804, 0.3099, 0.8418], ["Hf", 0.9718, 0.7171, 0.4942], ["O", 0.8097, 0.2321, 0.6874], ["Si", 0.5121, 0.053, 0.7736], ["Si", 0.5282, 0.4603, 0.5484], ["O", 0.3779, 0.4235, 0.4024], ["O", 0.1127, 0.9769, 0.754], ["O", 0.261, 0.7029, 0.8793], ["O", 0.9324, 0.1198, 0.6183], ["Si", 0.6318, 0.7387, 0.7907], ["O", 0.4573, 0.9462, 0.8201], ["O", 0.678, 0.8966, 0.3097], ["O", 0.8247, 0.2767, 0.5225], ["Hf", 0.8503, 0.3632, 0.4167], ["O", 0.1212, 0.2856, 0.2699], ["O", 0.0188, 0.5476, 0.5558], ["Si", 0.0531, 0.9413, 0.2513], ["Hf", 0.8394, 0.3744, 0.7573], ["O", 0.611, 0.0457, 0.35], ["O", 0.4849, 0.6935, 0.8114], ["O", 0.9867, 0.5066, 0.2853], ["O", 0.5718, 0.3468, 0.5398], ["O", 0.908, 0.0626, 0.7231], ["O", 0.6015, 0.6115, 0.7544], ["Hf", 0.2878, 0.1606, 0.7287], ["Hf", 0.3971, 0.4593, 0.7833], ["O", 0.7606, 0.7725, 0.8287], ["O", 0.9569, 0.828, 0.291], ["O", 0.817, 0.3895, 0.615], ["O", 0.8926, 0.7543, 0.7413], ["O", 0.2059, 0.0312, 0.2717], ["O", 0.835, 0.7521, 0.4661], ["O", 0.0702, 0.9397, 0.5054], ["O", 0.5531, 0.3561, 0.4335], ["Hf", 0.739, 0.5559, 0.7243], ["Si", 0.013, 0.6011, 0.3345], ["Si", 0.5743, 0.9507, 0.2981], ["O", 0.6803, 0.3591, 0.6989], ["Hf", 0.3335, 0.748, 0.813], ["Hf", 0.0783, 0.4024, 0.3142], ["O", 0.8153, 0.8496, 0.6075], ["O", 0.4757, 0.4845, 0.4951], ["O", 0.9317, 0.5562, 0.7066], ["O", 0.0856, 0.9178, 0.3801], ["Si", 0.9428, 0.4324, 0.5137], ["O", 0.9825, 0.0587, 0.3345], ["O", 0.6525, 0.6103, 0.5641], ["O", 0.1256, 0.3874, 0.6306], ["O", 0.9968, 0.0513, 0.831], ["O", 0.7355, 0.3448, 0.3608], ["O", 0.4175, 0.8374, 0.2951], ["O", 0.2482, 0.9702, 0.6808], ["O", 0.1953, 0.7559, 0.7701], ["O", 0.032, 0.4139, 0.4699], ["O", 0.7557, 0.4738, 0.7851], ["O", 0.1862, 0.3348, 0.5206], ["O", 0.8648, 0.1866, 0.4149], ["O", 0.1647, 0.7327, 0.3274], ["Si", 0.8007, 0.9826, 0.6051], ["O", 0.9267, 0.1081, 0.4974], ["Hf", 0.9479, 0.58, 0.6228], ["H", 0.1286, 0.6378, 0.2265], ["H", 0.1209, 0.8238, 0.2093], ["H", 0.7011, 0.1161, 0.2486], ["H", 0.3099, 0.3168, 0.2398], ["H", 0.2829, 0.7598, 0.9085], ["H", 0.168, 0.2012, 0.9204], ["H", 0.45, 0.3674, 0.8645], ["H", 0.7648, 0.6968, 0.843]]}, "structure_after_r2scan": {"lattice_angstrom": [[11.424, 0.0, 0.0], [-5.712, 9.894, 0.0], [0.0, 0.0, 26.638]], "sites_fractional": [["W", 0.2208, 0.6937, 0.0496], ["Se", 0.8874, 0.3608, 0.9869], ["Se", 0.8871, 0.3608, 0.1126], ["W", 0.3882, 0.0282, 0.0495], ["Se", 0.0535, 0.6941, 0.9871], ["Se", 0.054, 0.6936, 0.112], ["W", 0.2213, 0.1947, 0.0495], ["Se", 0.8875, 0.8608, 0.9867], ["Se", 0.8865, 0.8606, 0.1121], ["W", 0.3873, 0.5276, 0.0498], ["Se", 0.0526, 0.1942, 0.9875], ["Se", 0.054, 0.1939, 0.1123], ["W", 0.5543, 0.8608, 0.0496], ["Se", 0.2205, 0.5265, 0.987], ["Se", 0.2208, 0.5277, 0.1127], ["W", 0.5542, 0.3609, 0.0497], ["Se", 0.2207, 0.0265, 0.9871], ["Se", 0.2221, 0.0289, 0.1119], ["W", 0.7205, 0.6942, 0.0494], ["Se", 0.3884, 0.3619, 0.987], ["Se", 0.3874, 0.3609, 0.1124], ["W", 0.8864, 0.0267, 0.0496], ["Se", 0.5536, 0.694, 0.9867], ["Se", 0.5543, 0.6943, 0.1124], ["W", 0.7207, 0.1941, 0.0497], ["Se", 0.388, 0.8613, 0.9871], ["Se", 0.3875, 0.8611, 0.1123], ["W", 0.8869, 0.527, 0.0496], ["Se", 0.5546, 0.1947, 0.9868], ["Se", 0.5541, 0.1943, 0.1125], ["W", 0.0538, 0.8611, 0.0498], ["Se", 0.7207, 0.5274, 0.9868], ["Se", 0.7207, 0.5278, 0.1123], ["W", 0.0539, 0.3614, 0.0498], ["Se", 0.7204, 0.0274, 0.9868], ["Se", 0.7205, 0.0273, 0.1125], ["O", 0.6554, 0.1966, 0.4441], ["Hf", 0.5445, 0.9865, 0.5924], ["Si", 0.5098, 0.48, 0.4392], ["O", 0.3661, 0.86, 0.6186], ["O", 0.989, 0.0513, 0.2402], ["Hf", 0.9067, 0.9222, 0.7708], ["Si", 0.3297, 0.1908, 0.2902], ["O", 0.9102, 0.6918, 0.5712], ["O", 0.5519, 0.0623, 0.5248], ["Hf", 0.8011, 0.034, 0.3622], ["Si", 0.1854, 0.0247, 0.5497], ["Si", 0.7016, 0.2719, 0.6555], ["O", 0.3976, 0.1, 0.4223], ["O", 0.1823, 0.1262, 0.5885], ["Si", 0.7804, 0.6936, 0.5975], ["O", 0.5937, 0.0443, 0.2485], ["O", 0.2269, 0.5065, 0.7885], ["Hf", 0.2005, 0.9994, 0.441], ["Si", 0.1152, 0.1825, 0.8382], ["Hf", 0.2149, 0.3123, 0.5965], ["Hf", 0.0108, 0.231, 0.6809], ["O", 0.4127, 0.3475, 0.7287], ["O", 0.9978, 0.3146, 0.7485], ["O", 0.4975, 0.9439, 0.725], ["O", 0.8883, 0.5226, 0.4816], ["O", 0.1119, 0.7274, 0.6543], ["Si", 0.7353, 0.7859, 0.4283], ["O", 0.7792, 0.6133, 0.6482], ["O", 0.217, 0.2343, 0.7889], ["O", 0.7038, 0.9724, 0.5553], ["O", 0.1856, 0.9019, 0.5804], ["O", 0.4599, 0.1861, 0.3102], ["O", 0.6881, 0.8652, 0.7614], ["O", 0.0113, 0.5034, 0.3811], ["O", 0.6659, 0.1449, 0.7738], ["Hf", 0.7442, 0.092, 0.4866], ["O", 0.3164, 0.0947, 0.5123], ["O", 0.8789, 0.1933, 0.3028], ["O", 0.9623, 0.4436, 0.8135], ["O", 0.1386, 0.8067, 0.4599], ["O", 0.1305, 0.3405, 0.3832], ["O", 0.211, 0.1837, 0.883], ["O", 0.4492, 0.4276, 0.8448], ["Hf", 0.6942, 0.0197, 0.7184], ["Si", 0.0688, 0.3949, 0.801], ["O", 0.6073, 0.6366, 0.4214], ["O", 0.3706, 0.3037, 0.2468], ["Si", 0.245, 0.2954, 0.3863], ["O", 0.818, 0.8372, 0.3745], ["O", 0.5752, 0.1408, 0.6317], ["O", 0.7109, 0.917, 0.4357], ["Si", 0.9491, 0.8272, 0.3524], ["O", 0.2473, 0.581, 0.3055], ["Hf", 0.5591, 0.2005, 0.372], ["Si", 0.2617, 0.7276, 0.294], ["O", 0.9134, 0.6697, 0.3619], ["O", 0.1867, 0.1872, 0.434], ["Hf", 0.0692, 0.2641, 0.4671], ["Si", 0.9929, 0.152, 0.2848], ["O", 0.412, 0.4272, 0.5948], ["Si", 0.2362, 0.8727, 0.6328], ["O", 0.4071, 0.1067, 0.7632], ["O", 0.0573, 0.8741, 0.2025], ["O", 0.2702, 0.228, 0.3392], ["Hf", 0.5132, 0.2052, 0.4899], ["O", 0.6692, 0.9508, 0.6454], ["Hf", 0.0774, 0.7861, 0.7255], ["O", 0.2192, 0.7377, 0.2358], ["O", 0.1663, 0.2015, 0.6808], ["O", 0.0707, 0.2964, 0.8446], ["Hf", 0.9698, 0.7331, 0.4952], ["O", 0.7954, 0.2207, 0.6876], ["Si", 0.4946, 0.0354, 0.7729], ["Si", 0.5201, 0.4624, 0.5503], ["O", 0.3812, 0.4299, 0.4028], ["O", 0.0957, 0.9651, 0.753], ["O", 0.2382, 0.684, 0.8785], ["O", 0.9224, 0.1144, 0.6182], ["Si", 0.6137, 0.7235, 0.7905], ["O", 0.4406, 0.9264, 0.8186], ["O", 0.6733, 0.9094, 0.3113], ["O", 0.8233, 0.2864, 0.5175], ["Hf", 0.8484, 0.3703, 0.4231], ["O", 0.1204, 0.3011, 0.2744], ["O", 0.0227, 0.5342, 0.5648], ["Si", 0.0555, 0.9555, 0.2518], ["Hf", 0.824, 0.3594, 0.7584], ["O", 0.6127, 0.0641, 0.3511], ["O", 0.4656, 0.6756, 0.8103], ["O", 0.9809, 0.515, 0.2912], ["O", 0.5602, 0.3463, 0.5425], ["O", 0.891, 0.045, 0.7221], ["O", 0.5862, 0.5968, 0.7544], ["Hf", 0.2738, 0.1477, 0.7281], ["Hf", 0.3796, 0.4447, 0.7819], ["O", 0.7425, 0.7594, 0.8286], ["O", 0.9607, 0.8433, 0.2927], ["O", 0.7963, 0.377, 0.6144], ["O", 0.8787, 0.7382, 0.7418], ["O", 0.2092, 0.0441, 0.272], ["O", 0.8327, 0.7667, 0.4672], ["O", 0.0663, 0.9521, 0.508], ["O", 0.5574, 0.3667, 0.4369], ["Hf", 0.7209, 0.5395, 0.7247], ["Si", 0.0068, 0.6107, 0.34], ["Si", 0.5686, 0.9631, 0.3008], ["O", 0.6619, 0.3439, 0.699], ["Hf", 0.3133, 0.7291, 0.8135], ["Hf", 0.0764, 0.4155, 0.3192], ["O", 0.8147, 0.8462, 0.6075], ["O", 0.4674, 0.4869, 0.4969], ["O", 0.9157, 0.5345, 0.7068], ["O", 0.08, 0.93, 0.3836], ["Si", 0.9504, 0.4414, 0.517], ["O", 0.9808, 0.0708, 0.3371], ["O", 0.6487, 0.6115, 0.5643], ["O", 0.1157, 0.3839, 0.6367], ["O", 0.981, 0.0382, 0.8296], ["O", 0.7394, 0.3613, 0.3666], ["O", 0.4119, 0.8505, 0.3033], ["O", 0.2375, 0.9626, 0.6806], ["O", 0.1784, 0.7431, 0.7704], ["O", 0.0421, 0.4267, 0.4734], ["O", 0.7411, 0.4608, 0.7852], ["O", 0.1776, 0.3294, 0.5275], ["O", 0.8662, 0.1966, 0.4179], ["O", 0.1579, 0.7429, 0.3326], ["Si", 0.7926, 0.9753, 0.6045], ["O", 0.9216, 0.1115, 0.4994], ["Hf", 0.9362, 0.5643, 0.6256], ["H", 0.1348, 0.6577, 0.2272], ["H", 0.1211, 0.8422, 0.2063], ["H", 0.6835, 0.1209, 0.2449], ["H", 0.3045, 0.3324, 0.243], ["H", 0.2509, 0.7278, 0.9105], ["H", 0.1779, 0.1712, 0.9171], ["H", 0.4234, 0.3493, 0.8657], ["H", 0.7465, 0.6881, 0.8467]]}, "definitions": "The barrier for holes is the channel's valence edge less the insulator's, and that for electrons is the insulator's conduction edge less the channel's. By our own rule, the glass's valence edge passes over one filled level for every 20 anions, which in oxides usually puts it 0.2 to 0.7 eV under the highest, and with nitrogen can put it further. Its conduction edge passes over up to as many empty levels that are spread over fewer than ten atoms.", "run_times": ["r²SCAN and HSE06 on the channel in our DFT code, 2 runs (3 to 12 atoms): 24 to 45 s each on 16 vCPUs (AMD EPYC, Intel Xeon).", "melt, quench and vibrations of the glass with PET-MAD, 6 runs (108 atoms): 848 to 2,033 s each on 4 vCPUs (AMD EPYC, Intel Xeon).", "r²SCAN relaxation of the glass in our DFT code, 6 runs (108 atoms): 125 to 521 s each on 16 vCPUs (AMD EPYC, Intel Xeon).", "levels of the glass in our DFT code, once with HSE06 and twice with dielectric-dependent PBE0, 6 runs (108 atoms): 339 to 556 s each on 16 vCPUs (AMD EPYC).", "melt and quench of the film with PET-MAD, 16 runs (138 atoms): 853 to 2,186 s each on 4 vCPUs (AMD EPYC, Intel Xeon).", "relaxation of the sheet on the film with PET-MAD and D3, 16 runs (174 atoms): 344 to 822 s each on 4 vCPUs (AMD EPYC).", "r²SCAN+rVV10 relaxation of the stack in our DFT code, 16 runs (174 atoms): 112 to 174 s each on 16 vCPUs (AMD EPYC)."]}